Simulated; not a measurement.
{"material": "amorphous SiO₂/largely crystalline HfO₂ with an oxide layer of 75% Zr and 25% Gd", "family": "dipole layers between amorphous silica and largely crystalline hafnia", "design": {"dopant": "Gd", "codopant": "Zr", "share": 75}, "added_cations_1e14_per_cm2": {"Gd": 1.81, "Zr": 5.44}, "method": "Learned potentials made this structure. NEP89 quenched the two films, and PET-MAD relaxed them, and then, with every mass set to 25 u, melted the middle of the stack at 5000 K, held it at 3200 K for 4.5 ps, cooled it to 1400 K in 9 ps and then to 100 K, and relaxed it. r²SCAN in VASP at 420 eV (PAW, Γ point, dipole correction) then relaxed it for up to 12 steps, towards 0.12 eV/Å. Atoms tagged 0 stayed where the potentials put them, and those tagged 2 moved as one body. A threshold shift is the vacuum step of a blank, which is the same stack with a layer of HfO₂, less this stack's. The learned potential is poor for open 4f shells, so it melted Y in place of Gd, and only the DFT relaxation tells the two apart. There Gd is trivalent, with its 4f electrons held in the core, so their levels are left out of the gap. Our DFT code has no PAW file of Eu, Gd or Yb with 4f in the core, so VASP calculated these cells. The undoped ones are our DFT code's.", "check_against_measurements": "This method missed its check: for six elements, differences between mean shifts were 0.32 V off, where 0.25 was allowed and predicting no change gives 0.44. That supports a large change's direction, and not its size. The other quantities are unchecked. Measured with Gd alone, in other stacks: about −0.35 V from a cap of unknown dose, though +0.11 V without the gate's silicon overlayer (Caraveo-Frescas et al., Applied Physics Letters, 2012). No measured shift was compared for Zr.", "limits": "There is no silicon channel, gate metal or fixed charge, and the layer was put at the interface by hand. The potentials have no explicit long-range electrostatics. PET-MAD's energies favour large dipoles more than r²SCAN's do, so it probably exaggerates differences between layers. The slab's free faces can set its gap. The melt's height is fixed by an assumed volume for each oxide, which the added thickness mostly repeats.", "note": "This is one small glass. Its step scatters from glass to glass by 0.6 to 1.2 V, depending on the layer, so only the mean of many is a prediction. A state's shares are of its weight inside VASP's PAW spheres, and another division would give other shares.", "zero_of_the_shifts": "The blank only adds HfO₂ to HfO₂, which should shift nothing, yet its vacuum step lies 0.26 ± 0.05 V from that of the stack with no layer, for an unknown cause. So the zero of these shifts is unsure by about that much, and those from the blank were mostly more negative than the measured ones. This layer's mean shift is negative from the blank and positive from the stack with no layer, so the calculation doesn't show which way it moves a threshold.", "threshold_shift_of_all_cells_V": {"mean": -0.094, "standard_error": 0.072, "cells": 128, "mean_from_the_stack_with_no_layer": 0.171}, "r2SCAN": {"vacuum_step_hafnia_less_silica_eV": -0.431, "slab_gap_eV": 3.859, "highest_filled_state_shares": {"Si": 0.0, "O": 0.95, "Hf": 0.05, "Zr": 0.0, "Gd": 0.0}, "lowest_empty_state_shares": {"Si": 0.01, "O": 0.11, "Hf": 0.14, "Zr": 0.73, "Gd": 0.0}, "threshold_shift_V": -0.53, "largest_force_left_eV_per_angstrom": 0.248, "dopants": {"Gd": {"effective_coordination_number": 5.89, "oxygen_bond_angstrom": 2.327, "share_of_its_oxygens_on_Si": 0.27, "share_of_its_oxygens_on_Hf": 0.64}, "Zr": {"effective_coordination_number": 4.78, "oxygen_bond_angstrom": 2.062, "share_of_its_oxygens_on_Si": 0.42, "share_of_its_oxygens_on_Hf": 0.58}}, "Si_O_Si_bridges": 42, "oxygens_on_one_Si": 12, "O_O_bonds": 0}, "structure_from_the_learned_potentials": {"cell_angstrom": [10.5, 10.5, 29.0], "elements": "Si O Si O O Si Si O Si O O O O Si O Si O O O O Si O Si O O Si Si Si O O O O Si O O Si O O O Si O O O Si O Si O O O O O O O Si Si O O O O O O O Si Si Si O Si O O Si O O Hf Hf Hf Hf Hf O O O Hf Hf O Hf Hf O O O O O O Hf O O O O O O Hf Hf O Hf O O O O O O Hf O O O Hf O Hf O Hf Hf O O O O O Hf O Hf O O O O O Hf Hf O Hf Hf O O O O O O O O O Zr Gd Gd Zr Zr O O O O O O O O O O O Zr O Zr O Zr O", "tags": "11110010100100000000010111100001010100101010001010110011000111111111001122212222211122112112121211111212111212122212112122121212122112212111212211111111111111111111111", "positions_angstrom": [[7.434, 4.89, 8.931], [7.774, 3.118, 12.546], [8.894, 9.336, 10.508], [1.432, 10.245, 12.498], [0.617, 8.298, 5.635], [5.634, 7.336, 8.316], [6.624, 4.064, 11.819], [6.863, 6.361, 8.766], [5.488, 8.72, 14.685], [8.092, 10.269, 7.712], [0.619, 5.64, 5.771], [4.836, 7.781, 9.652], [3.835, 1.949, 5.145], [0.667, 4.243, 6.601], [4.625, 6.351, 7.49], [8.202, 0.136, 6.117], [4.425, 3.103, 7.386], [7.179, 9.641, 5.305], [0.771, 4.534, 8.2], [8.822, 2.155, 8.346], [4.677, 1.736, 8.225], [6.558, 5.133, 15.298], [8.435, 2.931, 6.979], [5.168, 3.344, 12.03], [9.057, 6.391, 11.868], [7.052, 6.081, 14.072], [4.494, 1.972, 11.365], [1.352, 7.004, 6.231], [7.817, 1.752, 5.994], [5.42, 7.312, 5.144], [9.778, 3.491, 6.279], [10.468, 9.512, 10.217], [3.579, 0.453, 5.788], [8.926, 5.223, 9.436], [2.006, 3.444, 6.168], [3.276, 7.509, 10.065], [9.753, 10.49, 5.637], [1.272, 7.04, 7.865], [2.448, 8.753, 9.423], [5.799, 8.831, 5.71], [0.783, 1.852, 14.654], [2.869, 7.014, 5.683], [0.388, 5.654, 15.867], [7.788, 0.97, 8.76], [6.238, 1.427, 8.549], [0.658, 9.84, 6.133], [6.751, 4.139, 10.201], [2.009, 0.063, 5.578], [8.61, 7.895, 9.812], [0.725, 9.852, 7.742], [8.063, 0.201, 10.156], [4.957, 8.698, 16.228], [3.978, 0.544, 7.366], [3.627, 3.347, 5.991], [9.924, 6.207, 13.222], [1.756, 0.714, 9.967], [5.976, 8.555, 7.303], [4.214, 4.76, 5.392], [7.401, 4.099, 7.502], [8.711, 9.194, 12.106], [6.574, 7.592, 14.274], [4.206, 1.991, 9.768], [9.351, 6.521, 10.295], [1.345, 5.872, 8.957], [1.646, 1.085, 11.564], [8.679, 6.048, 14.301], [1.254, 9.82, 9.281], [0.339, 7.547, 13.553], [4.566, 9.791, 5.227], [4.319, 6.324, 5.887], [4.278, 8.633, 13.65], [2.855, 5.999, 9.517], [6.938, 4.304, 22.325], [9.525, 2.551, 23.423], [4.274, 9.553, 23.416], [9.959, 2.947, 13.404], [9.527, 9.55, 23.421], [8.378, 0.804, 23.849], [5.528, 6.052, 21.84], [2.807, 6.053, 22.036], [1.691, 4.304, 22.327], [0.569, 6.1, 19.713], [1.401, 4.287, 20.27], [0.563, 2.609, 19.448], [9.524, 6.049, 23.422], [5.569, 4.306, 23.8], [6.702, 7.855, 20.198], [9.637, 7.474, 19.404], [0.318, 7.806, 23.789], [3.804, 5.798, 16.669], [1.574, 9.02, 17.829], [1.691, 7.804, 22.319], [7.82, 0.837, 16.615], [8.377, 4.304, 23.851], [2.35, 7.845, 15.476], [0.318, 4.299, 23.797], [6.665, 4.201, 20.242], [0.348, 1.182, 17.274], [2.056, 1.756, 16.302], [9.553, 1.199, 15.791], [4.342, 7.955, 19.034], [6.94, 7.799, 22.321], [1.875, 6.497, 18.145], [2.804, 2.556, 22.039], [4.207, 0.81, 19.629], [1.213, 0.775, 20.074], [8.843, 0.987, 13.704], [0.28, 2.546, 21.841], [5.19, 2.622, 19.72], [8.059, 6.05, 22.029], [1.544, 7.845, 20.284], [5.525, 2.562, 21.84], [6.941, 0.804, 22.321], [2.804, 9.554, 22.028], [5.673, 5.832, 19.65], [5.567, 0.805, 23.788], [5.235, 9.634, 19.784], [0.526, 9.431, 19.531], [8.378, 7.796, 23.849], [4.364, 4.37, 19.201], [8.053, 2.555, 22.034], [3.128, 7.807, 23.846], [9.124, 9.855, 18.842], [4.275, 2.555, 23.426], [7.023, 6.127, 18.223], [1.688, 0.803, 22.322], [10.37, 4.757, 18.255], [3.128, 0.802, 23.847], [3.852, 5.641, 13.885], [0.276, 9.555, 21.836], [5.568, 7.804, 23.792], [3.31, 7.83, 17.302], [7.913, 0.983, 18.675], [3.127, 4.307, 23.856], [4.276, 6.054, 23.425], [7.92, 8.0, 18.485], [5.527, 9.549, 21.833], [10.124, 9.748, 15.237], [9.145, 2.402, 19.148], [6.726, 0.825, 20.265], [0.283, 6.049, 21.842], [8.768, 7.391, 16.781], [0.318, 0.799, 23.795], [8.05, 9.551, 22.039], [2.945, 7.469, 11.616], [10.188, 9.763, 13.264], [0.293, 7.917, 16.222], [8.763, 5.139, 16.625], [5.64, 0.641, 16.496], [1.766, 4.854, 17.012], [3.674, 0.684, 16.476], [5.585, 0.9, 11.936], [6.091, 2.074, 17.986], [6.483, 9.746, 18.168], [2.832, 3.522, 15.632], [1.93, 2.985, 17.926], [6.591, 5.47, 12.631], [0.177, 4.788, 13.144], [3.033, 1.794, 12.031], [0.452, 6.427, 10.183], [5.711, 2.25, 14.969], [4.549, 4.547, 15.297], [9.136, 3.182, 15.338], [2.832, 7.317, 13.557], [0.367, 2.027, 11.882], [6.733, 1.401, 13.484], [6.253, 10.184, 14.621]]}, "structure_after_r2SCAN": {"cell_angstrom": [10.5, 10.5, 29.0], "elements": "Si O Si O O Si Si O Si O O O O Si O Si O O O O Si O Si O O Si Si Si O O O O Si O O Si O O O Si O O O Si O Si O O O O O O O Si Si O O O O O O O Si Si Si O Si O O Si O O Hf Hf Hf Hf Hf O O O Hf Hf O Hf Hf O O O O O O Hf O O O O O O Hf Hf O Hf O O O O O O Hf O O O Hf O Hf O Hf Hf O O O O O Hf O Hf O O O O O Hf Hf O Hf Hf O O O O O O O O O Zr Gd Gd Zr Zr O O O O O O O O O O O Zr O Zr O Zr O", "tags": "11110010100100000000010111100001010100101010001010110011000111111111001122212222211122112112121211111212111212122212112122121212122112212111212211111111111111111111111", "positions_angstrom": [[7.408, 4.88, 8.946], [7.529, 3.132, 12.621], [8.884, 9.336, 10.548], [1.493, 10.144, 12.478], [0.617, 8.298, 5.635], [5.634, 7.336, 8.316], [6.454, 4.108, 11.823], [6.863, 6.361, 8.766], [5.18, 8.708, 14.775], [8.092, 10.269, 7.712], [0.619, 5.64, 5.771], [4.829, 7.771, 9.648], [3.835, 1.949, 5.145], [0.667, 4.243, 6.601], [4.625, 6.351, 7.49], [8.202, 0.136, 6.117], [4.425, 3.103, 7.386], [7.179, 9.641, 5.305], [0.771, 4.534, 8.2], [8.822, 2.155, 8.346], [4.677, 1.736, 8.225], [6.319, 5.12, 15.264], [8.435, 2.931, 6.979], [4.954, 3.462, 11.942], [8.983, 6.36, 11.879], [6.823, 6.112, 14.082], [4.293, 2.063, 11.356], [1.352, 7.004, 6.231], [7.817, 1.752, 5.994], [5.42, 7.312, 5.144], [9.778, 3.491, 6.279], [10.437, 9.46, 10.165], [3.579, 0.453, 5.788], [8.9, 5.203, 9.456], [2.006, 3.444, 6.168], [3.281, 7.493, 10.106], [9.753, 10.49, 5.637], [1.272, 7.04, 7.865], [2.445, 8.748, 9.473], [5.799, 8.831, 5.71], [0.491, 1.622, 14.622], [2.869, 7.014, 5.683], [0.11, 5.6, 15.916], [7.788, 0.97, 8.76], [6.238, 1.427, 8.549], [0.658, 9.84, 6.133], [6.705, 4.136, 10.21], [2.009, 0.063, 5.578], [8.54, 7.89, 9.883], [0.725, 9.852, 7.742], [8.045, 0.191, 10.154], [4.697, 8.679, 16.341], [3.978, 0.544, 7.366], [3.627, 3.347, 5.991], [9.755, 6.14, 13.282], [1.661, 0.715, 9.97], [5.976, 8.555, 7.303], [4.214, 4.76, 5.392], [7.401, 4.099, 7.502], [8.791, 9.266, 12.153], [6.267, 7.598, 14.314], [4.138, 1.97, 9.744], [9.303, 6.511, 10.323], [1.323, 5.879, 8.971], [1.536, 1.009, 11.577], [8.458, 6.131, 14.32], [1.237, 9.791, 9.282], [0.311, 7.336, 13.619], [4.566, 9.791, 5.227], [4.319, 6.324, 5.887], [3.944, 8.705, 13.78], [2.833, 5.997, 9.524], [6.713, 4.077, 22.416], [9.301, 2.324, 23.514], [4.05, 9.326, 23.507], [9.623, 2.865, 13.476], [9.303, 9.323, 23.512], [8.154, 0.577, 23.94], [5.304, 5.825, 21.931], [2.583, 5.826, 22.127], [1.467, 4.077, 22.418], [0.36, 5.886, 19.801], [1.142, 4.053, 20.352], [0.379, 2.372, 19.496], [9.3, 5.822, 23.514], [5.344, 4.08, 23.89], [6.473, 7.644, 20.291], [9.429, 7.299, 19.552], [0.094, 7.579, 23.88], [3.604, 5.644, 16.757], [1.291, 8.776, 17.912], [1.467, 7.577, 22.41], [7.592, 0.708, 16.713], [8.153, 4.077, 23.942], [2.185, 7.655, 15.583], [0.094, 4.072, 23.888], [6.49, 3.988, 20.337], [0.144, 1.057, 17.286], [1.82, 1.696, 16.291], [9.292, 1.102, 15.881], [4.123, 7.848, 19.097], [6.716, 7.572, 22.412], [1.736, 6.258, 18.314], [2.58, 2.329, 22.13], [4.033, 0.617, 19.672], [0.99, 0.551, 20.144], [8.501, 1.033, 13.808], [0.056, 2.319, 21.932], [5.001, 2.419, 19.841], [7.834, 5.823, 22.12], [1.325, 7.624, 20.387], [5.301, 2.335, 21.931], [6.717, 0.577, 22.412], [2.58, 9.327, 22.119], [5.518, 5.603, 19.76], [5.343, 0.578, 23.879], [5.038, 9.442, 19.89], [0.297, 9.189, 19.644], [8.154, 7.57, 23.94], [4.196, 4.163, 19.335], [7.829, 2.328, 22.126], [2.904, 7.58, 23.937], [8.915, 9.681, 18.946], [4.051, 2.328, 23.517], [6.864, 5.95, 18.332], [1.464, 0.576, 22.413], [10.138, 4.666, 18.297], [2.903, 0.575, 23.938], [3.622, 5.624, 13.966], [0.052, 9.328, 21.926], [5.344, 7.577, 23.883], [3.045, 7.631, 17.419], [7.718, 0.803, 18.782], [2.903, 4.08, 23.947], [4.052, 5.827, 23.516], [7.74, 7.851, 18.634], [5.303, 9.322, 21.924], [9.897, 9.745, 15.162], [8.962, 2.217, 19.207], [6.54, 0.619, 20.368], [0.059, 5.822, 21.933], [8.532, 7.334, 16.901], [0.094, 0.572, 23.886], [7.826, 9.324, 22.13], [2.995, 7.392, 11.656], [10.141, 10.172, 13.253], [0.037, 7.884, 16.133], [8.494, 5.081, 16.713], [5.393, 0.446, 16.69], [1.488, 4.752, 17.038], [3.445, 0.687, 16.516], [5.302, 0.983, 12.04], [5.92, 1.891, 18.127], [6.297, 9.578, 18.273], [2.512, 3.457, 15.608], [1.671, 2.873, 17.941], [6.441, 5.533, 12.6], [-0.128, 4.646, 13.2], [2.782, 1.976, 11.959], [0.409, 6.436, 10.181], [5.434, 2.3, 15.08], [4.306, 4.455, 15.327], [8.983, 3.104, 15.39], [2.585, 7.289, 13.576], [0.053, 1.624, 12.028], [6.41, 1.414, 13.637], [5.942, 10.185, 14.737]]}, "run_times": ["melt and quench of 2 cells with the learned potential PET-MAD, 64 runs (167 atoms): 2,199 to 8,080 s each on 4 vCPUs (AMD EPYC, Intel Xeon).", "r²SCAN relaxation in VASP, 128 runs (167 atoms): 835 to 5,429 s each on 16 vCPUs (AMD EPYC, Intel Xeon).", "HSE06 single point in VASP, 4 runs (167 atoms): 1,705 to 3,071 s each on 16 vCPUs (AMD EPYC, Intel Xeon)."]}